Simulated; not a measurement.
{"series": "a proton's hop in amorphous Al₂O₃, towards the channel's middle, in a stack of amorphous Al₂O₃ on β-Ga₂O₃(-201), by its depth at interface 1, β-Ga₂O₃(-201) under amorphous Al₂O₃", "what_changes": "its depth, and with it the local bonds and strain, which differ from site to site", "about": "These values are gathered from the members' own records, and the series may have further members that aren't given here. A pair of members is compared in the methods that have both. The methods disagree on it if two put it in opposite orders, each by more than any stated margin, and it's otherwise too close to tell if one is within that margin. Signs are counted likewise. A percentage is null where the mean size is within the margin. Agreement between methods doesn't show that they're right.", "quantities": [{"quantity": "the barrier from the start, in eV", "methods_and_checks": ["Plane-wave PAW DFT, with waves that fade out about a cutoff of 510 eV and end at 561, the one k-point (¼, ¼, ¼) and 0.01 eV of Gaussian smearing. A learned potential proposed each route, and r²SCAN and HSE06 each relaxed its ends and its elastic band, unless a member's note says otherwise. The other hybrids are single points on HSE06's path, and the other functionals on r²SCAN's. Each member has its own lowest route, so the partner atoms can differ, as well as what the series changes. A route has a start and an end. Each is this route's own local minimum, with the reactants or the products side by side, and their lowest form can lie well under it. Against 10 measured activation energies of H₂'s reaction with dangling bonds and of the H's loss, with zero-point terms, HSE06 was 0.35 eV off on average (16% of their size). That missed our marks, but beat predicting no change between like cases. The others' mean misses were: HISS 0.36 eV (17%), r²SCAN 0.39 eV (18%). At the Si and Ge of a channel, its barriers counted from H₂ in the gas were on average 0.33 eV too low (21%), and its energies to free an H atom 0.48 eV too high (18%). Some of the measured barriers count from H₂ dissolved in the oxide, which could move that first error by 0.1 eV (6%) either way. Those are all in Si, SiGe, SiC or SiO₂, and no other material's, passivant's or step's energy was checked. On amorphous Al₂O₃ on β-Ga₂O₃(-201): The Al₂O₃ has partly ordered, following the crystal, with its O in five planes, so it is no true glass, though its band edges are taken as the glass's."], "members": [{"member": "at a depth of 1.1 Å (O253, which was bonded to three Al)", "note": "In r²SCAN the start lies under 0.03 eV below the top, and so is hardly a minimum. In r²SCAN the end lies under 0.03 eV below the top, and so is hardly a minimum.", "HSE06": 0.03, "HISS": 0.06, "r²SCAN": 0.02}, {"member": "at a depth of 1.4 Å (O264, which was bonded to three Al)", "HSE06": 0.32, "HISS": 0.41, "r²SCAN": 0.29}, {"member": "at a depth of 3.1 Å (O211, which was bonded to three Al)", "note": "The two paths differ in whether Al152–O211 changes, so some of the functionals' spread may come from that.", "HSE06": 0.21, "HISS": 0.23, "r²SCAN": 0.21}, {"member": "at a depth of 3.4 Å (O231, which was bonded to three Al)", "note": "In r²SCAN another route's start, with the reactants placed otherwise, lies 0.42 eV under this one's, so the barrier from there is that much higher. The two paths differ in whether Al181–O253 changes, so some of the functionals' spread may come from that.", "HSE06": 0.24, "HISS": 0.29, "r²SCAN": 0.23}, {"member": "at a depth of 5.0 Å (O270, which was bonded to three Al)", "note": "In r²SCAN another route's end, with the products placed otherwise, lies 0.13 eV under this one's, so the barrier from there is that much higher.", "HSE06": 0.98, "HISS": 0.98, "r²SCAN": 1.02}], "agreement": {"margin": 0.05, "all methods": {"on_each_member's_sign": {"agree": 4, "disagree": 0, "too_close_to_tell": 1}, "on_each_pair's_order": {"agree": 9, "disagree": 0, "too_close_to_tell": 1}}, "HISS against HSE06": {"on_each_member's_sign": {"agree": 4, "disagree": 0, "too_close_to_tell": 1}, "on_each_pair's_order": {"agree": 9, "disagree": 0, "too_close_to_tell": 1}, "mean_difference": 0.038, "mean_absolute_difference_as_percent_of_the_mean_size": 10.7, "mean_absolute_difference_in_changes_between_members_as_percent_of_their_mean_size": 10.4}, "r²SCAN against HSE06": {"on_each_member's_sign": {"agree": 4, "disagree": 0, "too_close_to_tell": 1}, "on_each_pair's_order": {"agree": 9, "disagree": 0, "too_close_to_tell": 1}, "mean_difference": -0.002, "mean_absolute_difference_as_percent_of_the_mean_size": 5.1, "mean_absolute_difference_in_changes_between_members_as_percent_of_their_mean_size": 7.5}}}, {"quantity": "the reverse barrier, in eV", "methods_and_checks": ["Plane-wave PAW DFT, with waves that fade out about a cutoff of 510 eV and end at 561, the one k-point (¼, ¼, ¼) and 0.01 eV of Gaussian smearing. A learned potential proposed each route, and r²SCAN and HSE06 each relaxed its ends and its elastic band, unless a member's note says otherwise. The other hybrids are single points on HSE06's path, and the other functionals on r²SCAN's. Each member has its own lowest route, so the partner atoms can differ, as well as what the series changes. A route has a start and an end. Each is this route's own local minimum, with the reactants or the products side by side, and their lowest form can lie well under it. Against 10 measured activation energies of H₂'s reaction with dangling bonds and of the H's loss, with zero-point terms, HSE06 was 0.35 eV off on average (16% of their size). That missed our marks, but beat predicting no change between like cases. The others' mean misses were: HISS 0.36 eV (17%), r²SCAN 0.39 eV (18%). At the Si and Ge of a channel, its barriers counted from H₂ in the gas were on average 0.33 eV too low (21%), and its energies to free an H atom 0.48 eV too high (18%). Some of the measured barriers count from H₂ dissolved in the oxide, which could move that first error by 0.1 eV (6%) either way. Those are all in Si, SiGe, SiC or SiO₂, and no other material's, passivant's or step's energy was checked. On amorphous Al₂O₃ on β-Ga₂O₃(-201): The Al₂O₃ has partly ordered, following the crystal, with its O in five planes, so it is no true glass, though its band edges are taken as the glass's."], "members": [{"member": "at a depth of 1.1 Å (O253, which was bonded to three Al)", "note": "In r²SCAN the start lies under 0.03 eV below the top, and so is hardly a minimum. In r²SCAN the end lies under 0.03 eV below the top, and so is hardly a minimum.", "HSE06": 0.04, "HISS": 0.05, "r²SCAN": 0.03}, {"member": "at a depth of 1.4 Å (O264, which was bonded to three Al)", "HSE06": 0.55, "HISS": 0.67, "r²SCAN": 0.5}, {"member": "at a depth of 3.1 Å (O211, which was bonded to three Al)", "note": "The two paths differ in whether Al152–O211 changes, so some of the functionals' spread may come from that.", "HSE06": 0.28, "HISS": 0.23, "r²SCAN": 0.3}, {"member": "at a depth of 3.4 Å (O231, which was bonded to three Al)", "note": "In r²SCAN another route's start, with the reactants placed otherwise, lies 0.42 eV under this one's, so the barrier from there is that much higher. The two paths differ in whether Al181–O253 changes, so some of the functionals' spread may come from that.", "HSE06": 0.07, "HISS": 0.12, "r²SCAN": 0.05}, {"member": "at a depth of 5.0 Å (O270, which was bonded to three Al)", "note": "In r²SCAN another route's end, with the products placed otherwise, lies 0.13 eV under this one's, so the barrier from there is that much higher.", "HSE06": 0.59, "HISS": 0.63, "r²SCAN": 0.6}], "agreement": {"margin": 0.05, "all methods": {"on_each_member's_sign": {"agree": 3, "disagree": 0, "too_close_to_tell": 2}, "on_each_pair's_order": {"agree": 8, "disagree": 0, "too_close_to_tell": 2}}, "HISS against HSE06": {"on_each_member's_sign": {"agree": 4, "disagree": 0, "too_close_to_tell": 1}, "on_each_pair's_order": {"agree": 8, "disagree": 0, "too_close_to_tell": 2}, "mean_difference": 0.034, "mean_absolute_difference_as_percent_of_the_mean_size": 17.6, "mean_absolute_difference_in_changes_between_members_as_percent_of_their_mean_size": 24.1}, "r²SCAN against HSE06": {"on_each_member's_sign": {"agree": 3, "disagree": 0, "too_close_to_tell": 2}, "on_each_pair's_order": {"agree": 8, "disagree": 0, "too_close_to_tell": 2}, "mean_difference": -0.01, "mean_absolute_difference_as_percent_of_the_mean_size": 7.2, "mean_absolute_difference_in_changes_between_members_as_percent_of_their_mean_size": 10.8}}}, {"quantity": "the reaction energy, in eV", "methods_and_checks": ["Plane-wave PAW DFT, with waves that fade out about a cutoff of 510 eV and end at 561, the one k-point (¼, ¼, ¼) and 0.01 eV of Gaussian smearing. A learned potential proposed each route, and r²SCAN and HSE06 each relaxed its ends and its elastic band, unless a member's note says otherwise. The other hybrids are single points on HSE06's path, and the other functionals on r²SCAN's. Each member has its own lowest route, so the partner atoms can differ, as well as what the series changes. A route has a start and an end. Each is this route's own local minimum, with the reactants or the products side by side, and their lowest form can lie well under it. Against 10 measured activation energies of H₂'s reaction with dangling bonds and of the H's loss, with zero-point terms, HSE06 was 0.35 eV off on average (16% of their size). That missed our marks, but beat predicting no change between like cases. The others' mean misses were: HISS 0.36 eV (17%), r²SCAN 0.39 eV (18%). At the Si and Ge of a channel, its barriers counted from H₂ in the gas were on average 0.33 eV too low (21%), and its energies to free an H atom 0.48 eV too high (18%). Some of the measured barriers count from H₂ dissolved in the oxide, which could move that first error by 0.1 eV (6%) either way. Those are all in Si, SiGe, SiC or SiO₂, and no other material's, passivant's or step's energy was checked. On amorphous Al₂O₃ on β-Ga₂O₃(-201): The Al₂O₃ has partly ordered, following the crystal, with its O in five planes, so it is no true glass, though its band edges are taken as the glass's."], "members": [{"member": "at a depth of 1.1 Å (O253, which was bonded to three Al)", "note": "In r²SCAN the start lies under 0.03 eV below the top, and so is hardly a minimum. In r²SCAN the end lies under 0.03 eV below the top, and so is hardly a minimum.", "HSE06": 0.0, "HISS": 0.01, "r²SCAN": -0.02}, {"member": "at a depth of 1.4 Å (O264, which was bonded to three Al)", "HSE06": -0.23, "HISS": -0.26, "r²SCAN": -0.21}, {"member": "at a depth of 3.1 Å (O211, which was bonded to three Al)", "note": "The two paths differ in whether Al152–O211 changes, so some of the functionals' spread may come from that.", "HSE06": -0.07, "HISS": -0.01, "r²SCAN": -0.09}, {"member": "at a depth of 3.4 Å (O231, which was bonded to three Al)", "note": "In r²SCAN another route's start, with the reactants placed otherwise, lies 0.42 eV under this one's, so the barrier from there is that much higher. The two paths differ in whether Al181–O253 changes, so some of the functionals' spread may come from that.", "HSE06": 0.17, "HISS": 0.17, "r²SCAN": 0.18}, {"member": "at a depth of 5.0 Å (O270, which was bonded to three Al)", "note": "In r²SCAN another route's end, with the products placed otherwise, lies 0.13 eV under this one's, so the barrier from there is that much higher.", "HSE06": 0.39, "HISS": 0.36, "r²SCAN": 0.42}], "agreement": {"margin": 0.05, "all methods": {"on_each_member's_sign": {"agree": 3, "disagree": 0, "too_close_to_tell": 2}, "on_each_pair's_order": {"agree": 9, "disagree": 0, "too_close_to_tell": 1}}, "HISS against HSE06": {"on_each_member's_sign": {"agree": 3, "disagree": 0, "too_close_to_tell": 2}, "on_each_pair's_order": {"agree": 9, "disagree": 0, "too_close_to_tell": 1}, "mean_difference": 0.002, "mean_absolute_difference_as_percent_of_the_mean_size": 15.1, "mean_absolute_difference_in_changes_between_members_as_percent_of_their_mean_size": 14.9}, "r²SCAN against HSE06": {"on_each_member's_sign": {"agree": 4, "disagree": 0, "too_close_to_tell": 1}, "on_each_pair's_order": {"agree": 10, "disagree": 0}, "mean_difference": 0.004, "mean_absolute_difference_as_percent_of_the_mean_size": 11.6, "mean_absolute_difference_in_changes_between_members_as_percent_of_their_mean_size": 9.5}}}]}